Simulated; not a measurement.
{"formula": "Pt3Cu2Zn", "space_group": "P-3m1", "property": "plasma frequency and Fermi velocity", "method": {"name": "r²SCAN", "program": "The DFT code and BoltzTraP2 26.3.1", "known_error": "In our tests on 28 metals, its plasma frequencies missed the measured ones by 13% in the median and were mostly too high, most of all in the magnets Fe and FeSn, at 1.7 and 2.6 times the measured."}, "notes": ["BoltzTraP2 interpolated the bands from 5438 irreducible k-points. The sums over the Fermi surface are at 300 K, without spin–orbit coupling. The plasma frequency is Drude's, unscreened. All electrons are taken to have one mean free path λ, which isn't calculated. Correlations that make electrons heavier are left out."], "values": {"plasma_frequency_eV": 5.36, "rms_fermi_velocity_1e5_m_per_s": 7.23, "resistivity_times_mean_free_path_1e-16_ohm_m2": 13.8, "lowest_plasma_frequency_eV": 5.35, "highest_plasma_frequency_eV": 5.4, "resistivity_times_mean_free_path_along_best_axis_1e-16_ohm_m2": 13.8, "resistivity_times_mean_free_path_along_worst_axis_1e-16_ohm_m2": 13.9}, "structure": {"cell": {"a": 4.251, "c": 5.21}, "sites": [["Pt", "1a", 0, 0, 0], ["Pt", "2d", "1/3", "2/3", 0.3337], ["Cu", "2d", "1/3", "2/3", 0.8381], ["Zn", "1b", 0, 0, 0.5]], "relaxed_in": "r²SCAN", "starting_structure": "a calculated one from the Alexandria database"}, "ground_state": {"method": "r²SCAN", "program": "dft", "energy_above_hull_meV_per_atom": 10, "magnetic_order": "none"}, "notes_on_the_results": {"notes": ["The plasma frequency is 5.35 eV in the ab plane and 5.40 along c, with a root mean square of 5.36. On their own k-mesh, these sums have 0.29 states per eV and atom at the Fermi level.", "The resistivity times λ is 13.8 × 10⁻¹⁶ Ω m² in the ab plane and 13.9 along c, with a harmonic mean of 13.8."]}, "run_times": {"this_property": ["r²SCAN single point with band energies, 6 runs (6 atoms, 486 k-points): from 12 s (bands at 101 k-points) to 23 s (bands at 320 k-points) on 4 vCPUs (AMD EPYC), summing to 1.9 min.", "r²SCAN single point with band energies, 7 runs (6 atoms, 486 k-points): from 8 s (bands at 1,082 k-points) to 16 s (bands at 1,360 k-points) on 16 vCPUs (AMD EPYC), summing to 87 s.", "BoltzTraP2, band interpolation and Boltzmann transport, 4 runs (6 atoms, 5 bands): from 10 s (101 irreducible k-points) to 37 s (2,164 irreducible k-points) on 4 vCPUs (AMD EPYC), summing to 77 s.", "BoltzTraP2, band interpolation and Boltzmann transport (6 atoms, 5 bands, 5,438 irreducible k-points): 2.8 min on 32 vCPUs (AMD EPYC).", "Together these used 2.1 vCPU-hours."]}}